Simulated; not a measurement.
{"formula": "Mg2Ir5AlSi2", "space_group": "P4/mbm", "property": "Mössbauer parameters", "of": {"nucleus": "193Ir"}, "method": {"name": "r²SCAN", "program": "dft", "known_error": "These runs use's own PAW data, which differ from the ground state's."}, "notes": ["Spin–orbit coupling is left out, which can move the gradients at and beside Ir. In our tests it moved some heavy elements' by next to nothing, and Bi's in Bi₂Se₃ by over half."], "caution": "Some of these results are doubtful; see the notes after them.", "structure": {"cell": {"a": 9.529, "c": 3.239}, "sites": [["Mg", "4g", 0.1716, 0.6716, 0], ["Ir", "2c", 0, 0.5, 0.5], ["Ir", "8j", 0.072, 0.2029, 0.5], ["Al", "2a", 0, 0, 0], ["Si", "4g", 0.3703, 0.8703, 0]], "relaxed_in": "r²SCAN", "starting_structure": "a calculated one from the Alexandria database"}, "values": {"sites": {"Ir1": {"isomer_shift_mm_per_s": -0.14, "quadrupole_splitting_mm_per_s": 2.06, "Vzz_1e21_V_per_m2": 12.6, "asymmetry": 0.63, "Vzz_axis": "along c"}, "Ir2": {"isomer_shift_mm_per_s": -0.5, "quadrupole_splitting_mm_per_s": 2.83, "Vzz_1e21_V_per_m2": 18.0, "asymmetry": 0.34, "Vzz_axis": "along c"}}, "mean_isomer_shift_mm_per_s": -0.43}, "ground_state": {"method": "r²SCAN", "program": "dft", "energy_above_hull_meV_per_atom": 80, "magnetic_order": "none"}, "notes_on_the_results": {"notes": ["The parameters are for atoms at rest. Velocities are for the γ ray of 73 keV. The splitting has the sign of eQVzz, for the ground level's tabulated quadrupole moment Q of +751 mb (Stone, IAEA, INDC(NDS)-0833, 2021). A site's number counts its element's sites in the structure's order.", "At Ir1, a coarser mesh of k-points changes the quadrupole splitting by 0.12 mm/s.", "By Löwdin's projections in the DFT code, Ir1's d orbitals hold 8.33 electrons, and dxy + dx²−y² − (dxz + dyz)/2 − dz² is +0.01, with z along the axis of Vzz; Ir2's d orbitals hold 8.28 electrons, and dxy + dx²−y² − (dxz + dyz)/2 − dz² is +0.06, with z along the axis of Vzz. These counts move charge from anions to cations, so they compare only between sites with like neighbours, and to about 0.03 electron. A positive imbalance makes Vzz more positive, but uneven p orbitals, which aren't counted, often outweigh it.", "The isomer shift is against Ir metal, from the density at the nucleus by a straight line that is fitted to the measured shifts of 7 sites. So few sites make the known error itself unsure, and five of them are complex ions, which we calculated in salts of our own choice."]}, "run_times": {"this_property": ["r²SCAN single point with electric field gradients (20 atoms, 640 k-points): 2.3 min on 4 vCPUs (Intel Xeon).", "r²SCAN single point with electric field gradients on a coarser k-mesh as a check (20 atoms, 288 k-points): 43 s on 4 vCPUs (Intel Xeon).", "r²SCAN single point (20 atoms, 288 k-points): 10 s on 16 vCPUs (AMD EPYC).", "Together these used 15 vCPU-minutes."]}}